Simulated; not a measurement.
{"fragment": "HCHO", "formula": "CH2O", "face": "Ru(10-11)", "about": "Part of a network of reactions for the thermal atomic layer deposition of Ru on itself. The slab was cut from the crystal at rev-vdW-DF2's lattice (a = 2.711, c = 4.276 Å), and is 6.5 Å thick, with its lowest 50% of atoms held. In rev-vdW-DF2 its surface energy is 10% above that of the lowest face that was tried, (0001). In rev-vdW-DF2's tests of this slab with Cl, CO and an adatom, a finer k-mesh than the energies' moved an energy of adsorption by up to 0.02 eV (1.0%), a wider cell (where the site was the same) by 0.008 eV (0.4%), and more held layers by 0.09 eV (4.8%), where the percentages are of those energies' mean size.", "method": "Plane-wave PAW DFT. rev-vdW-DF2 made the structures and vibrations, from starts that learned potentials proposed, and r²SCAN+rVV10, optB88-vdW and RPBE are single points on those structures. optB88-vdW is close kin to rev-vdW-DF2, so their agreement shows little, and RPBE has no dispersion, so it binds large fragments too weakly. A star marks what is adsorbed. Each fragment is alone in its cell on a clean face, where a film that grows is crowded and rough. Energies are electronic, with no zero-point energy unless they say so. The slab is Ru56, with its lowest 28 atoms held, in a cell of 0.93 nm² by 22.5 Å, with a dipole correction. Its k-mesh is 2×2 shifted for structures and 3×3 for energies, which are extrapolated from a Gaussian smearing of 0.2 eV. Each energy had a search for lower electronic states. rev-vdW-DF2's also tested for a magnet, and the other methods have spin only where it found one. Free molecules and solids were relaxed in rev-vdW-DF2 too, in cells and meshes of their own, and each method has one cutoff for them and the slab. Atoms count as bonded within 1.22 times the sum of their covalent radii plus 0.1 Å, and hollows of different stacking aren't told apart. Wavenumbers are with the slab held still, so by the reduced mass the stretch of a bond to one of its atoms is too low, by up to about half where that atom is much the lighter.", "search": "The learned potential PET-MAD relaxed 40 starts, which were made by docking it at random sites. It then tried 16 changes to the lowest. Another learned potential relaxed 96 more starts. DFT relaxed 5 of the proposed structures.", "known_errors": ["Against 9 binding energies of H, O and small molecules on Ru, Rh and Ir, derived from measurements, the mean absolute error was 0.33 eV (29% of the mean size) in rev-vdW-DF2, 0.49 (43%) in r²SCAN+rVV10, 0.33 (29%) in optB88-vdW and 0.29 (25%) in RPBE. In rev-vdW-DF2, all of them were too strong. RPBE's error is mostly that of NH₃ and two alkanes, which it binds too weakly or not at all. In rev-vdW-DF2, 7 differences between them of over 0.2 eV (0.61 on average) were 25% off, and 100% had the right sign. So rev-vdW-DF2 missed our pass mark (0.2 eV and 25%, with differences under 50% off and 85% right in sign). Trends between faces are barely tested. No measured case had a halogen, a precursor or a large ligand, or was on Mo or a compound.", "A random 75 early fragments were searched again, about three times as hard and from another seed. In rev-vdW-DF2 that found a state over 0.1 eV lower (3% of a mean formation energy) in 6 of them, by at most 0.8 eV. The larger ones among them had had about 50 to 65 starts on PET-MAD, where later ones have 112."], "first_starts_that_became_something_else_on_PET-MAD": {"HCO* + H*": 1}, "adsorption_energy_eV": {"reaction": "HCHO(g) → HCHO*", "rev-vdW-DF2": -1.95, "r²SCAN+rVV10": -2.24, "optB88-vdW": -1.85, "RPBE": -1.05, "range": "1.19 eV, 67% of their mean size (0.39 eV without RPBE)", "signs": "agree"}, "formation_energy_eV": {"reaction": "CH4(g) + H2O(g) → HCHO* + 2 H2(g)", "rev-vdW-DF2": 0.39, "r²SCAN+rVV10": 0.37, "optB88-vdW": 0.42, "RPBE": 1.32, "range": "0.95 eV, 152% of their mean size (0.05 eV without RPBE)", "signs": "agree"}, "desorption": {"about": "Whole, by detailed balance with an ideal gas, assuming that every collision sticks with no barrier, on 15 sites a nm². It may react sooner. The adsorbate's atoms vibrate harmonically on a rigid slab, with imaginary modes and those under 50 cm⁻¹ raised to that, which understates the entropy of what is loosely bound.", "°C": [200, 300, 400], "rev-vdW-DF2_zero_point_change_on_adsorbing_eV": 0.03, "free_energy_of_adsorption_at_10_Pa_eV": {"rev-vdW-DF2": [-0.67, -0.4, -0.14], "r²SCAN+rVV10": [-0.96, -0.69, -0.43], "optB88-vdW": [-0.57, -0.3, -0.04], "RPBE": [0.23, 0.5, 0.76]}, "log10_rate_constant_per_s": {"rev-vdW-DF2": [-3.0, 0.6, 3.1], "r²SCAN+rVV10": [-6.1, -2.0, 0.9], "optB88-vdW": [-1.9, 1.4, 3.8], "RPBE": [6.6, 8.5, 9.8], "range": [12.7, 10.5, 8.9], "range_without_RPBE": [4.2, 3.4, 2.9]}}, "in_rev-vdW-DF2": {"bonded": "C to 2 Ru; H to 1 Ru; O to 2 Ru", "bonds_to_the_slab_Å": {"C1–Ru(s)": [2.14, 2.26], "H3–Ru(s)": [1.91], "O4–Ru(s)": [2.09, 2.13]}, "own_bonds_Å": {"C1–H2": 1.11, "C1–H3": 1.19, "C1–O4": 1.41}, "bader_charge_e": -0.68, "bader_charges_e": {"C1": 0.21, "H2": 0.07, "H3": 0.0, "O4": -0.97}, "work_function_eV": {"clean": 5.2, "with_it": 4.96}, "d_band_centre_of_the_bonded_atoms_when_clean_eV": -1.38, "largest_move_of_a_slab_atom_Å": 0.08, "wavenumbers_cm-1": "244 270 375 382 447 468 910 1027 1154 1374 2115 2862", "poses_and_their_eV_above_it_on_the_structures_mesh": [["C to 2 Ru; H to 1 Ru; O to 2 Ru", 0.0], ["C to 2 Ru; H to 1 Ru; O to 2 Ru", 0.04], ["C to 2 Ru; O to 2 Ru", 0.17], ["C to 1 Ru; O to 2 Ru", 0.31], ["C to 1 Ru; O to 2 Ru", 0.37]], "structure_Å": "C1 0.00 0.00 1.46; H2 -0.53 -0.36 2.37; H3 1.09 -0.43 1.63; O4 0.06 1.40 1.43; Ru(s) 1.27 -0.79 -0.23; Ru(s) -1.40 -0.80 0.06; Ru(s) 1.27 1.93 -0.24; Ru(s) -1.44 1.95 0.08"}, "run_times": ["a search for a fragment's poses with the learned potential PET-MAD (60 atoms): 80 s on 16 vCPUs (AMD EPYC).", "relaxations with a learned potential, and not DFT (60 atoms): 10 s on one shared H100.", "rev-vdW-DF2 relaxation of a slab, 6 runs (56 to 60 atoms): 27 to 164 s each on 16 vCPUs (AMD EPYC, Intel Xeon).", "rev-vdW-DF2 single point on a slab, with a search for lower electronic states, 3 runs (56 to 60 atoms): 19 to 619 s each on 16 vCPUs (AMD EPYC, Intel Xeon).", "r²SCAN+rVV10 single point on a slab, with a search for lower electronic states, 2 runs (56 to 60 atoms): 134 to 291 s each on 16 vCPUs (AMD EPYC, Intel Xeon).", "optB88-vdW single point on a slab, with a search for lower electronic states, 2 runs (56 to 60 atoms): 45 to 60 s each on 16 vCPUs (AMD EPYC).", "RPBE single point on a slab, with a search for lower electronic states, 2 runs (56 to 60 atoms): 38 to 65 s each on 16 vCPUs (Intel Xeon).", "rev-vdW-DF2 force constants of an adsorbate by finite differences in the DFT code (60 atoms): 341 s on 16 vCPUs (AMD EPYC)."]}